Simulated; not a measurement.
{"formula": "Y6Ir5Ag", "space_group": "Immm", "property": "optical response and colour of a metal", "method": {"name": "r²SCAN", "program": "dft", "known_error": "In our tests on 21 metals, its reflectance near 633 nm missed the measured one by 4 percentage points in the median, but by 19 to 28 in copper, TiN and AuAl₂, and in an earlier test by 38 in VN."}, "notes": ["The spectrum is that of independent particles, without local fields or spin–orbit coupling. The free electrons' damping isn't calculated, but taken as 0.1 eV. The transitions between bands are smeared by 0.1 eV, and their lifetimes, which would smooth peaks and dips, are left out.", "A reflectance is a flat surface's at normal incidence, and the colour is that of its mirror reflection in daylight. They and ε are means over polarisations. The film is free-standing and has that mean ε, and the sunlight is AM1.5G. The sphere is far smaller than the wavelength, and a value for a range is a mean over photon energy.", "The lowest plasmon is taken as the first energy at which ε₁ rises through zero with an ε₂ under 2, or under 5 if that zero is sharp. The strongest peak of energy loss can lie far higher. Over 8 eV ε₁ often grazes zero, so the plasmon can be many eV wide, and another zero could have counted. Its energy hasn't been tested against measurement."], "values": {"unscreened_plasma_energy_of_free_electrons_eV": 4.23, "least_unscreened_plasma_energy_over_polarisations_eV": 3.53, "polarisation_of_plasmon_and_onset": "along c", "lowest_plasmon_eV": 10.76, "interband_onset_eV": null, "reflectance_percent": {"450 nm": 36, "550 nm": 47, "633 nm": 58, "650 nm": 60}, "permittivity_at_633_nm": {"ε1": -6.1, "ε2": 11}, "interband_ε2": {"0.5 eV": 112, "0.75 eV": 66, "1 eV": 41, "1.25 eV": 25, "1.5 eV": 16, "2 eV": 10, "3 eV": 8.8, "5 eV": 11}, "plasmonic_quality_−ε1/ε2_at_633_nm": 0.57, "colour_CIELAB": {"L*": 75, "a*": 7, "b*": 14, "C*": 16}, "sunlight_absorbed_by_an_opaque_piece_percent": 38, "daylight_through_a_10_nm_film_percent": 44, "width_of_hyperbolic_range_eV": 0.0, "absorption_of_a_small_sphere_in_water_um2_per_um3": {"400 to 700 nm": 24, "700 to 1350 nm": 5.0}, "mean_interband_ε2_from_800_to_2500_nm": 47}, "structure": {"cell": {"a": 4.91, "b": 6.768, "c": 14.753}, "sites": [["Y", "4g", 0, 0.2426, 0], ["Y", "8l", 0, 0.2533, 0.3298], ["Ir", "2b", 0, 0.5, 0.5], ["Ir", "4i", 0, 0, 0.1663], ["Ir", "4j", 0.5, 0, 0.3357], ["Ag", "2c", 0.5, 0.5, 0]], "relaxed_in": "r²SCAN", "starting_structure": "a guess, made by putting other elements into another crystal's structure, and relaxing or resizing it with learned potentials"}, "ground_state": {"method": "r²SCAN", "program": "dft", "energy_above_hull_meV_per_atom": 7, "magnetic_order": "none"}, "notes_on_the_results": {"notes": ["The free electrons' plasma energy is 4.23 eV (4.4 along a, 3.5 along b and 4.7 along c). The plasmon is given for light polarised along c, where the crystal conducts best. That polarisation's ε₁ first rises through zero at 2.49 eV, but with an ε₂ of 7.6 that is too damped to count as a plasmon. The lowest zero that is sharp, or has little loss, is the plasmon at 10.76 eV.", "Up to 8 eV, the mean ε₂ of the transitions between bands has a local peak of 13 at 4.6 eV. For light polarised along c, the ε₂ of the transitions between bands is already over 1 at 0.3 eV, the lowest energy that is looked at, so no onset is given. A clear window, in which it stays under 1 just above the plasmon, is looked for only where the plasmon lies under 5 eV.", "At 633 nm, depending on the polarisation, it reflects 60% along a, 59% along b and 57% along c, a contrast of 3 points.", "Between 0.5 and 5 eV, a small sphere of it in water absorbs with its most prominent peak at 2.32 eV, where its cross-section for each volume is 30 μm² per μm³ and ε is −2.1 + 7.3i for the polarisation that absorbs most. By 5 eV that cross-section has risen further, to 48. The sphere's plasmon needs ε₁ near −3.5 and a small ε₂.", "From 4.57 eV to 4.80 eV, ε₁ is negative for one polarisation and positive for another, and that is the widest of several such stretches. But to count as hyperbolic it has to be larger in size than ε₂ in both, and no such range is 0.05 eV wide. Within that stretch it comes nearest at 4.68 eV, where ε is 0.81 + 12i along a, −0.83 + 13i along b and 0.53 + 13i along c."]}, "run_times": {"this_property": ["r²SCAN single point with independent-particle optics (12 atoms, 243 k-points, 213 bands, k·p interpolation between the k-points): 5.4 min on 4 vCPUs (Intel Xeon)."]}}